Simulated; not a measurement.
{"formula": "Ba3Al10TiO20", "space_group": "C2/m", "property": "Bader charges", "method": {"name": "r²SCAN, with Bader's analysis of the density", "program": "our DFT code", "known_error": "In our tests on over 100 crystals, our DFT code's and VASP's mean charges of an element differed by 0.01 e in the median, and by about 0.3 e at most, in perchlorates, where our DFT code's match a calculation with all the electrons."}, "notes": ["Sites are numbered by element in the order of the structure's list, and are given only where an element's atoms differ by 0.05 e or more.", "A Bader charge is not an oxidation state: in a salt it's usually smaller, and in an alloy it also counts how the atoms share the space.", "Our own script averages the atoms' charges, and gives any maximum of the density on a bond between two like atoms of a non-metal or metalloid to those atoms.", "The remaining notes are on the crystal's structure and ground state.", "In a wide-gap oxide of Ti, V, Nb, Ta, Mo or W, the gap in r²SCAN is typically 0 to 15% below the measured edge of absorption, by our tests."], "structure": {"cell": {"a": 15.604, "b": 11.39, "c": 4.982, "beta": 107.88}, "sites": [["Ba", "2a", 0, 0, 0], ["Ba", "4i", 0.2785, 0, 0.2514], ["Al", "4h", 0, 0.3637, 0.5], ["Al", "8j", 0.1366, 0.2863, 0.1637], ["Al", "8j", 0.1466, 0.1396, 0.6589], ["Ti", "2b", 0, 0.5, 0], ["O", "4i", 0.1061, 0, 0.5339], ["O", "4i", 0.4372, 0, 0.6066], ["O", "8j", 0.071, 0.3769, 0.8875], ["O", "8j", 0.0849, 0.2552, 0.4328], ["O", "8j", 0.1387, 0.1509, 0.0015], ["O", "8j", 0.2392, 0.3563, 0.3111]], "relaxed_in": "r²SCAN", "starting_structure": "a calculated one from the Materials Project"}, "values": {"mean_charges_e": {"Ba": 1.64, "Al": 2.57, "Ti": 2.36, "O": -1.65}, "charges_of_unlike_sites_e": {"O1": -1.68, "O2": -1.48, "O3": -1.57, "O4": -1.72, "O5": -1.68, "O6": -1.69}, "mean_basin_volumes_Å3": {"Ba": 23.5, "Al": 3.5, "Ti": 6.6, "O": 15.5}}, "ground_state": {"method": "r²SCAN", "program": "our DFT code", "energy_above_hull_meV_per_atom": 9, "magnetic_order": "none"}, "run_times": {"this_property": ["Our DFT code, r²SCAN single point with Bader charges (34 atoms, 96 k-points): 19 s on 16 vCPUs (AMD EPYC)."]}}